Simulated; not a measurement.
{"formula": "ScSnNbO6", "space_group": "P4_2nm", "property": "relaxed structure and formation energy", "method": {"name": "r²SCAN", "program": "dft", "known_error": "On oxides and halides in our tests, it missed measured formation enthalpies by 0.07 eV per atom and volumes by 1% on average. Its competing phases and elements may have used any of our builds. Put on one zero, their energies agreed within 0.13 meV per atom in nine of ten, but about one magnetic run in fifty ended in another state."}, "notes": ["A learned potential took the relaxation's first steps, and DFT finished it. No distortion of lower symmetry was looked for, except any that an order of spins or orbitals brings, so the crystal may be unstable against one.", "The values with spin–orbit coupling rest on a further run, with no atom moved. All the others leave it out.", "The hull is built from a list of measured and predicted phases of these elements, in the same method. Most of those were relaxed by a learned potential and then loosely by DFT, which in a few left the potential's cell as it was.", "In our tests the cohesive energies of 22 transition metals missed by 0.4 eV per atom on average, and a compound carries its elements' errors in proportion.", "A label such as O1 counts that element's sites, in the structure's order.", "Our list of phases has no other structure of this formula, so none was compared.", "The gap in r²SCAN is typically 20 to 30% too narrow, by our tests."], "structure": {"cell": {"a": 4.772, "c": 9.456}, "sites": [["Sc", "2a", 0, 0, 0], ["Sn", "2a", 0, 0, 0.3318], ["Nb", "2a", 0, 0, 0.668], ["O", "4c", 0.1896, 0.1896, 0.5033], ["O", "4c", 0.1944, 0.1944, 0.8227], ["O", "4c", 0.2032, 0.2032, 0.1692]], "relaxed_in": "r²SCAN", "before_relaxation": {"source": "a calculated one from the Alexandria database", "space_group": "P4_2nm", "cell": {"a": 4.839, "c": 9.557}, "sites": [["Sc", "2a", 0, 0, 0], ["Sn", "2a", 0, 0, 0.3315], ["Nb", "2a", 0, 0, 0.6682], ["O", "4c", 0.1902, 0.1902, 0.5027], ["O", "4c", 0.1939, 0.1939, 0.8228], ["O", "4c", 0.202, 0.202, 0.1679]]}}, "values": {"formation_energy_eV_per_atom": -2.816, "energy_above_hull_meV_per_atom": 47, "cohesive_energy_eV_per_atom": 6.23, "band_gap_eV": 2.67, "gap_is_direct": true, "least_direct_gap_eV": 2.67, "density_g_per_cm3": 5.44, "volume_Å3_per_atom": 11.97, "magnetic_order": "none", "formation_energy_with_spin_orbit_eV_per_atom": -2.813, "band_gap_with_spin_orbit_eV": 2.68, "least_direct_gap_with_spin_orbit_eV": 2.68, "dimensions_of_bonding": 3, "is_polar": true, "nearest_neighbours_Å": {"Nb–O": 1.96, "Sn–O": 2.06, "Sc–O": 2.1}, "neighbours": {"Sc": "6 O (2 at 2.10, 2 at 2.11 and 2 at 2.13 Å) [ScO₆ octahedron, angles 76 to 101°]", "Sn": "6 O (4 at 2.06 and 2 at 2.07 Å) [SnO₆ octahedron, angles 77 to 100°]", "Nb": "6 O (2 at 1.96, 2 at 2.00 and 2 at 2.02 Å) [NbO₆ octahedron, angles 79 to 99°]", "O1": "1 Nb at 2.02 Å, 1 Sn at 2.07 Å and 1 Sc at 2.10 Å", "O2": "1 Nb at 1.96 Å, 1 Sn at 2.06 Å and 1 Sc at 2.13 Å", "O3": "1 Nb at 2.00 Å, 1 Sn at 2.06 Å and 1 Sc at 2.11 Å"}, "shortest_distances_of_other_pairs_Å": {"Sc–Sn": 3.14, "Sc–Nb": 3.14, "Sn–Nb": 3.18}, "lowest_mixture_of_other_formulas": [{"formula": "ScNbO4", "space_group": "P2/c", "share_of_atoms": 0.667, "formation_energy_eV_per_atom": -3.36, "structure_is_from": "the Materials Project"}, {"formula": "SnO2", "space_group": "P4_2/mnm", "share_of_atoms": 0.333, "formation_energy_eV_per_atom": -1.869, "structure_is_from": "the Materials Project"}], "energy_above_that_mixture_meV_per_atom": 47}, "notes_on_the_results": {"notes": ["Through its 6 O, Sc shares edges with 1 Sn and 1 Nb, and corners with 4 Sn and 4 Nb. Through its 6 O, Sn shares edges with 1 Sc and 1 Nb, and corners with 4 Sc and 4 Nb. Through its 6 O, Nb shares edges with 1 Sc and 1 Sn, and corners with 4 Sc and 4 Sn.", "The formation energy is relative to hcp Sc (ferromagnetic in r²SCAN, unlike the real metal; the moments lower that metal by about 40 meV per Sc atom), grey Sn, bcc Nb and O₂ molecules.", "No moments survive from a start with parallel spins.", "The band gap is direct, at Γ."]}, "run_times": {"relaxation_and_ground_state": ["The learned potential PET-MAD, first guess at the structure, which DFT may not use (18 atoms): 13 s on 4 vCPUs (Intel Xeon).", "r²SCAN single point, 3 runs (18 atoms): from 11 s (36 k-points) to 21 s (192 k-points) on 4 vCPUs (AMD EPYC), summing to 50 s.", "r²SCAN relaxation (18 atoms, 75 k-points, 6 steps): 23 s on 4 vCPUs (AMD EPYC).", "r²SCAN single point with band energies, 2 runs (18 atoms, 75 k-points): 10 s (bands at 3 k-points) and 24 s (bands at 45 k-points) on 4 vCPUs (AMD EPYC).", "r²SCAN+SOC single point with band energies (18 atoms, 36 k-points, bands at 10 k-points): 17 s on 16 vCPUs (AMD EPYC).", "Together these used 13 vCPU-minutes."]}}